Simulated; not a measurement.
{"formula": "CuMg2(PO4)2", "space_group": "P-1", "property": "surface energy and band edges", "of": {"face": "(0 1 1)", "termination": "Mg, with O at 0.55 Å beneath it as cut"}, "method": {"name": "r²SCAN on a slab, with HSE06 for the band edges that are marked so", "program": "dft", "known_error": "Magnets with a gap are untested, and on ten faces of other crystals ionisation energies were on average 0.8 eV too low in r²SCAN and 0.4 eV off in HSE06, and up to 1.7 and 1.1 too low."}, "notes": ["The slab was started in the crystal's magnetic order, and no other was tried at the face.", "The band edges are the crystal's own, and leave out the face's states in the gap.", "The moments are sizes, for each element's outermost atoms, however deep those lie. Each is within a sphere whose radius is about 0.4 of its atom's shortest bond, so a change in that bond at the face changes the value by that alone.", "The cut breaks 12.4 Mg–O (2.04 to 2.08 Å) bonds per nm², for the two new faces together.", "The slab's atoms weren't shaken in DFT, so any distortion that orders the orbitals at the face may have been missed. In our tests with a U on six faces whose ions have a choice of orbitals, shaking lowered two surface energies, by 12 and 23%.", "The slab is bare and stoichiometric. A learned potential (PET-OMat) chose its cut and starting positions, from which r²SCAN relaxed it, with its middle held. A reconstruction may have been missed.", "The remaining notes are on the crystal's structure and ground state.", "r²SCAN can choose the wrong magnetic order, or give one to a crystal that really has none."], "caution": "The crystal's structure or ground state is in some doubt; see the notes after the results.", "values": {"surface_energy_J_per_m2": 0.93, "ionisation_energy_eV": 6.84, "electron_affinity_eV": 4.96, "ionisation_energy_hse06_eV": 8.02, "electron_affinity_hse06_eV": 3.82, "gap_at_face_eV": 1.5, "filled_surface_states_above_valence_top_eV": 0.38, "tensile_surface_stress_averaged_over_directions_N_per_m": -1.8, "outer_atoms_move_out_from_slab_middle_A": {"Mg": -0.72}, "moment_within_spheres_of_topmost_atoms_μB": {"Cu": 0.69}, "their_moment_within_spheres_in_the_crystal_μB": {"Cu": 0.7}}, "structure": {"cell": {"a": 4.836, "b": 5.248, "c": 6.42, "alpha": 71.35, "beta": 86.95, "gamma": 68.59}, "sites": [["Cu", "1a", 0, 0, 0], ["Mg", "2i", 0.2849, 0.2459, 0.3082], ["P", "2i", 0.3604, 0.3538, 0.7745], ["O", "2i", 0.1491, 0.6606, 0.6621], ["O", "2i", 0.2377, 0.2232, -0.0041], ["O", "2i", 0.3312, 0.6402, 0.1724], ["O", "2i", 0.399, 0.1586, 0.6316]], "relaxed_in": "r²SCAN", "starting_structure": "a calculated one from the Open Quantum Materials Database", "slab": {"atoms": 65, "thickness_A": 22.2, "surface_cell": {"a": 4.84, "b": 6.87, "gamma": 76.8}}}, "ground_state": {"method": "r²SCAN", "program": "dft", "energy_above_hull_meV_per_atom": 0, "magnetic_order": "ferromagnetic", "kind_of_order_is_decided_in_this_method": false}, "notes_on_the_results": {"notes": ["The remaining notes are on the crystal's structure and ground state.", "The magnetic order is undecided, since the lowest states are too close to rank with confidence.", "The gap depends on the order: in r²SCAN and on the same k-points, another state, with opposed spins and no net moment, has a gap that is 0.07 eV wider.", "Without a U, the gap in r²SCAN of a compound with moments on an open d shell can be several times too narrow."]}, "run_times": {"this_property": ["The learned potential PET-OMat, first guess at the structure, which DFT may not use (13 atoms): 12 s on 4 vCPUs (AMD EPYC).", "The learned potential PET-OMat, screening and relaxations of candidate slabs, 4 runs: from 1.9 min (at most 96 atoms, 1 face) to 7.0 min (at most 96 atoms, 15 faces) on 16 vCPUs, summing to 16 min.", "r²SCAN relaxation in a fixed cell, 6 runs (spin-polarised, cell with vacuum): from 25 s (26 atoms, 16 k-points, 5 steps) to 1.9 min (130 atoms, 6 k-points, 7 steps) on 16 vCPUs (AMD EPYC), summing to 5.5 min.", "r²SCAN single point, 11 runs (spin-polarised): from 7 s (13 atoms, 90 k-points) to 2.2 min (130 atoms, 12 k-points, cell with vacuum) on 16 vCPUs (AMD EPYC), summing to 6.4 min.", "r²SCAN single point (13 atoms, 80 k-points, spin-polarised): 16 s on 4 vCPUs (AMD EPYC).", "r²SCAN single point with band energies, 3 runs (spin-polarised, cell with vacuum): from 51 s (39 atoms, 20 k-points, bands at 38 k-points) to 3.9 min (130 atoms, 12 k-points, bands at 17 k-points) on 16 vCPUs (AMD EPYC), summing to 6.4 min.", "r²SCAN single point with band energies (13 atoms, 60 k-points, bands at 1 k-point, spin-polarised): 14 s on 4 vCPUs (AMD EPYC).", "HSE06 single point with band energies (13 atoms, 60 k-points, bands at 3 k-points, spin-polarised): 26 s on 16 vCPUs (AMD EPYC).", "HSE06 single point, 3 runs (spin-polarised, cell with vacuum): from 43 s (26 atoms, 9 k-points) to 3.0 min (78 atoms, 4 k-points) on 16 vCPUs (AMD EPYC), summing to 5.1 min.", "Together these used 11 vCPU-hours.", "These runs were for 3 cuts of its faces together."]}}